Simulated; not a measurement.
{"formula": "ZnS", "space_group": "P6_3mc", "property": "spontaneous polarisation and its reversal", "method": {"name": "r²SCAN, by the Berry phase along a path from a relaxed non-polar structure, at 0 K", "program": "The DFT code, with our own scripts for that structure, the path, the branch and the barrier", "known_error": "The error of these figures isn't known, since our tests against measurement counted no such run."}, "notes": ["Of five far references that were found, DFT was given only the two that a learned potential, PET-OMat, chose after relaxing each itself. No value here is the potential's.", "The search can miss a real ferroelectric, as in our tests it did NaNO₂, which reverses by turning its groups.", "The remaining notes are on the crystal's structure and ground state.", "The gap in r²SCAN is typically 20 to 30% too narrow, by our tests."], "caution": "Some of these results are doubtful; see the notes after them.", "structure": {"cell": {"a": 3.81, "c": 24.913}, "sites": [["Zn", "2a", 0, 0, 0], ["Zn", "2b", "1/3", "2/3", 0.1249], ["Zn", "2b", "1/3", "2/3", 0.3751], ["Zn", "2b", "1/3", "2/3", 0.75], ["S", "2a", 0, 0, 0.0937], ["S", "2b", "1/3", "2/3", 0.2186], ["S", "2b", "1/3", "2/3", 0.4688], ["S", "2b", "1/3", "2/3", 0.8438]], "relaxed_in": "r²SCAN", "starting_structure": "a measured one from the Crystallography Open Database"}, "values": {"spontaneous_polarisation_μC_per_cm2": null, "switching_barrier_upper_bound_meV_per_atom": null, "polar_well_depth_upper_bound_meV_per_atom": null, "ideal_switching_field_upper_bound_MV_per_cm": null}, "ground_state": {"method": "r²SCAN", "program": "dft", "energy_above_hull_meV_per_atom": 0, "magnetic_order": "none"}, "notes_on_the_results": {"notes": ["This run failed a check, so its figures are only in these notes, as calculated, and aren't given as values. The route that was found is so long and so high that it says little of the crystal's own polarisation.", "The polarisation came out as 63.7 μC/cm², along +c. The polarisation is the change from the reference, a non-polar structure halfway to the reversed crystal, on the one branch that the Berry phase follows over 11 points of a path from there to the crystal, which are interpolated and not relaxed. It is the charge that this route carries, and one that moves other atoms, or turns whole molecules, can give another size or the opposite sign.", "Relaxed with its symmetry held, the reference has space group C2/c, and came out 349 meV per atom above the crystal.", "With its own axes and origin, it has a = 3.899 Å, b = 7.28 Å, c = 22.703 Å and beta = 93.97°, with Zn at 4c (0.25, 0.25, 0), Zn at 4e (0, 0.6996, 0.25), Zn at 8f (0.0429, 0.0323, 0.3711), S at 4a (0, 0, 0), S at 4e (0, 0.0242, 0.25) and S at 8f (0.0446, 0.2924, 0.873).", "From the reference to the crystal, the crystal's sites move along the polarisation by Zn1 +0.78, Zn2 +0.68, Zn3 +0.88, Zn4 +0.78, S1 −0.05, S2 0.00, S3 0.00 and S4 +0.05 Å, measured from the mean of the S atoms. The largest shift in any direction is 1.69 Å, of Zn.", "Barrier to reversal: at most 369 meV per atom, at 63% of the way from the crystal to the reference. The points between the two are interpolated and not relaxed, so the hump may be far smaller or absent on a better path, and another route could be easier. Without the hump, the barrier would be the reference's own height.", "Ideal switching field: at most 190 MV/cm, from the path's steepest slope of the energy against the polarisation, with the whole crystal turning over at once. Real crystals switch at far lower fields, by moving the walls between domains, if they don't break down first.", "The path has a gap at every point that was calculated, and the reference's is 1.38 eV.", "Another reference, in space group Cmce, lies 158 meV per atom above the crystal, so the polar well is at most that deep. Its unrelaxed path's barrier is 434 meV per atom. It gives the same polarisation.", "The search found only far references, which take a large shear, or a shift of over 1.2 Å for some atom or 0.56 Å as a root mean square. A real crystal may well not switch by so long a route.", "A path with a barrier of over 300 meV per atom doesn't show that a field could reverse the crystal."]}, "run_times": {"this_property": ["The learned potential PET-OMat, screening of polarisation-switching paths (16 atoms, 5 paths): 37 s on 4 vCPUs (AMD EPYC).", "r²SCAN relaxation, 6 runs (16 atoms): from 6 s (36 k-points, 2 steps) to 13 s (36 k-points, 11 steps) on 16 vCPUs (AMD EPYC), summing to 63 s.", "r²SCAN single point with band energies, 3 runs (16 atoms, 36 k-points): from 6 s (bands at 32 k-points) to 12 s (bands at 75 k-points) on 16 vCPUs (AMD EPYC), summing to 28 s.", "r²SCAN single point with band energies, 2 runs (16 atoms, 36 k-points): 12 s (bands at 15 k-points) and 12 s (bands at 12 k-points) on 4 vCPUs.", "r²SCAN single point with Berry-phase polarisation, 12 runs (16 atoms): from 70 s (162 k-points) to 2.6 min (98 k-points) on 4 vCPUs, summing to 20 min.", "r²SCAN single point with Berry-phase polarisation, 10 runs (16 atoms, 162 k-points): 45 to 76 s each on 16 vCPUs (AMD EPYC), summing to 11 min.", "Together these used 4.7 vCPU-hours."]}}